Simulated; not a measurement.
{"formula": "TbRhIn5", "space_group": "P4/mmm", "property": "optical response and colour of a metal", "method": {"name": "r²SCAN", "program": "our DFT code", "known_error": "In our tests on 21 metals, its reflectance near 633 nm missed the measured one by 4 percentage points in the median, but by 19 to 28 in copper, TiN and AuAl₂, and in an earlier test by 38 in VN."}, "notes": ["The spectrum is that of independent particles, without local fields or spin–orbit coupling. The free electrons' damping isn't calculated, but taken as 0.1 eV. The transitions between bands are smeared by 0.1 eV, and their lifetimes, which would smooth peaks and dips, are left out.", "A reflectance is a flat surface's at normal incidence, and the colour is that of its mirror reflection in daylight. They and ε are means over polarisations. The film is free-standing and has that mean ε, and the sunlight is AM1.5G. The sphere is far smaller than the wavelength, and a value for a range is a mean over photon energy.", "The 4f electrons of Tb are held in the core, so every transition from or to them is missing.", "The lowest plasmon is taken as the first energy at which ε₁ rises through zero with an ε₂ under 2, or under 5 if that zero is sharp. The strongest peak of energy loss can lie far higher. Over 8 eV ε₁ often grazes zero, so the plasmon can be many eV wide, and another zero could have counted. Its energy hasn't been tested against measurement.", "The remaining notes are on the crystal's structure and ground state.", "Tb is calculated as trivalent, with its 4f electrons held in the core, so their moment and levels are left out. Its PAW file is pslibrary's, regenerated with an added f projector that was set by agreement with VASP."], "structure": {"cell": {"a": 4.627, "c": 7.445}, "sites": [["Tb", "1a", 0, 0, 0], ["Rh", "1b", 0, 0, 0.5], ["In", "1c", 0.5, 0.5, 0], ["In", "4i", 0, 0.5, 0.3016]], "relaxed_in": "r²SCAN", "starting_structure": "a measured one from the Crystallography Open Database"}, "values": {"unscreened_plasma_energy_of_free_electrons_eV": 4.92, "least_unscreened_plasma_energy_over_polarisations_eV": 4.17, "polarisation_of_plasmon_and_onset": "across c", "lowest_plasmon_eV": 12.38, "interband_onset_eV": null, "reflectance_percent": {"450 nm": 60, "550 nm": 58, "633 nm": 58, "650 nm": 59}, "permittivity_at_633_nm": {"ε1": -0.62, "ε2": 25}, "interband_ε2": {"0.5 eV": 33, "0.75 eV": 32, "1 eV": 29, "1.25 eV": 24, "1.5 eV": 25, "2 eV": 25, "3 eV": 13, "5 eV": 6.8}, "plasmonic_quality_−ε1/ε2_at_633_nm": 0.02, "colour_CIELAB": {"L*": 81, "a*": 0, "b*": -1, "C*": 1}, "sunlight_absorbed_by_an_opaque_piece_percent": 39, "daylight_through_a_10_nm_film_percent": 18, "width_of_hyperbolic_range_eV": 0.0, "absorption_of_a_small_sphere_in_water_um2_per_um3": {"400 to 700 nm": 14, "700 to 1350 nm": 5.0}, "mean_interband_ε2_from_800_to_2500_nm": 28}, "ground_state": {"method": "r²SCAN", "program": "our DFT code", "energy_above_hull_meV_per_atom": 0, "magnetic_order_without_4f_moments": "none"}, "notes_on_the_results": {"notes": ["The free electrons' plasma energy is 4.92 eV (5.3 across c and 4.2 along c). The plasmon is given for light polarised across c, where the crystal conducts best. That polarisation's ε₁ first rises through zero at 1.39 eV, but with an ε₂ of 26 that is too damped to count as a plasmon. The lowest zero that is sharp, or has little loss, is the plasmon at 12.38 eV.", "For light polarised across c, the ε₂ of the transitions between bands is already over 1 at 0.3 eV, the lowest energy that is looked at, so no onset is given. A clear window, in which it stays under 1 just above the plasmon, is looked for only where the plasmon lies under 5 eV.", "At 633 nm, by axis, ε is −3.4 + 21i across c and 5.0 + 33i along c.", "The absorption of a small sphere of it in water has no strong, clear peak between 0.5 and 5 eV, but rises to 78 μm² per μm³ by 5 eV. The sphere's plasmon needs ε₁ near −3.5 and a small ε₂.", "From 1.45 eV to 2.22 eV, ε₁ is negative for one polarisation and positive for another, and that is the widest of several such stretches. But to count as hyperbolic it has to be larger in size than ε₂ in both, and no such range is 0.05 eV wide. Within that stretch it comes nearest at 1.88 eV, where ε is −3.7 + 23i across c and 7.5 + 34i along c."]}, "run_times": {"this_property": ["Our DFT code, r²SCAN single point with independent-particle optics (7 atoms, 384 k-points, 56 empty bands): 13 min on 4 vCPUs (AMD EPYC)."]}}